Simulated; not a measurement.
{"formula": "Cu2Ga", "space_group": "Pnma", "property": "plasma frequency and Fermi velocity", "method": {"name": "r²SCAN", "program": "The DFT code and BoltzTraP2 26.3.1", "known_error": "In our tests on 28 metals, its plasma frequencies missed the measured ones by 13% in the median and were mostly too high, most of all in the magnets Fe and FeSn, at 1.7 and 2.6 times the measured."}, "notes": ["BoltzTraP2 interpolated the bands from 1558 irreducible k-points. The sums over the Fermi surface are at 300 K, without spin–orbit coupling. The plasma frequency is Drude's, unscreened. All electrons are taken to have one mean free path λ, which isn't calculated. Correlations that make electrons heavier are left out."], "values": {"plasma_frequency_eV": 8.27, "rms_fermi_velocity_1e5_m_per_s": 11.7, "resistivity_times_mean_free_path_1e-16_ohm_m2": 8.58, "lowest_plasma_frequency_eV": 8.08, "highest_plasma_frequency_eV": 8.42, "resistivity_times_mean_free_path_along_best_axis_1e-16_ohm_m2": 8.33, "resistivity_times_mean_free_path_along_worst_axis_1e-16_ohm_m2": 9.02}, "structure": {"cell": {"a": 5.202, "b": 3.679, "c": 7.816}, "sites": [["Cu", "4c", 0.1137, 0.25, 0.2437], ["Cu", "4c", 0.1314, 0.25, 0.5797], ["Ga", "4c", 0.143, 0.25, 0.9083]], "relaxed_in": "r²SCAN", "starting_structure": "a calculated one from the Alexandria database"}, "ground_state": {"method": "r²SCAN", "program": "dft", "energy_above_hull_meV_per_atom": 34, "magnetic_order": "none"}, "notes_on_the_results": {"notes": ["The plasma frequency is 8.42 eV along b, 8.29 along a and 8.08 along c, with a root mean square of 8.27. On their own k-mesh, these sums have 0.24 states per eV and atom at the Fermi level.", "The resistivity times λ is 8.33 × 10⁻¹⁶ Ω m² along b, 8.41 along a and 9.02 along c, with a harmonic mean of 8.58."]}, "run_times": {"this_property": ["r²SCAN single point with band energies, 8 runs (12 atoms, 288 k-points): from 19 s (bands at 779 k-points) to 49 s (bands at 320 k-points) on 16 vCPUs, summing to 4.3 min.", "BoltzTraP2, band interpolation and Boltzmann transport, 4 runs (12 atoms, 6 bands): from 13 s (99 irreducible k-points) to 27 s (1,558 irreducible k-points) on 4 vCPUs (AMD EPYC), summing to 69 s.", "Together these used 73 vCPU-minutes."]}}